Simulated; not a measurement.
{"formula": "La2Cu2Ga3", "space_group": "C2/m", "property": "optical response and colour of a metal", "method": {"name": "r²SCAN", "program": "dft", "known_error": "In our tests on 21 metals, its reflectance near 633 nm missed the measured one by 4 percentage points in the median, but by 19 to 28 in copper, TiN and AuAl₂, and in an earlier test by 38 in VN."}, "notes": ["The spectrum is that of independent particles, without local fields or spin–orbit coupling. The free electrons' damping isn't calculated, but taken as 0.1 eV. The transitions between bands are smeared by 0.1 eV, and their lifetimes, which would smooth peaks and dips, are left out.", "A reflectance is a flat surface's at normal incidence, and the colour is that of its mirror reflection in daylight. They and ε are means over polarisations. The film is free-standing and has that mean ε, and the sunlight is AM1.5G. The sphere is far smaller than the wavelength, and a value for a range is a mean over photon energy.", "r²SCAN puts the filled d bands of Cu too high, so any transitions from them begin too low, in a true metal by some tenths of an eV. r²SCAN misplaces the f levels of La, so the transitions from or to them are unreliable.", "The lowest plasmon is taken as the first energy at which ε₁ rises through zero with an ε₂ under 2, or under 5 if that zero is sharp. The strongest peak of energy loss can lie far higher. Over 8 eV ε₁ often grazes zero, so the plasmon can be many eV wide, and another zero could have counted. Its energy hasn't been tested against measurement."], "structure": {"cell": {"a": 10.532, "b": 4.436, "c": 6.552, "beta": 111.67}, "sites": [["La", "4i", 0.3449, 0, 0.2197], ["Cu", "4i", 0.3493, 0, 0.7191], ["Ga", "2a", 0, 0, 0], ["Ga", "4i", 0.0975, 0, 0.4204]], "relaxed_in": "r²SCAN", "starting_structure": "a calculated one from the Alexandria database"}, "values": {"unscreened_plasma_energy_of_free_electrons_eV": 3.7, "least_unscreened_plasma_energy_over_polarisations_eV": 3.53, "polarisation_of_plasmon_and_onset": "none, as they are those of the mean ε", "lowest_plasmon_eV": 12.98, "interband_onset_eV": null, "reflectance_percent": {"450 nm": 56, "550 nm": 56, "633 nm": 56, "650 nm": 56}, "permittivity_at_633_nm": {"ε1": -2.1, "ε2": 21}, "interband_ε2": {"0.5 eV": 70, "0.75 eV": 46, "1 eV": 45, "1.25 eV": 33, "1.5 eV": 26, "2 eV": 21, "3 eV": 11, "5 eV": 9.2}, "plasmonic_quality_−ε1/ε2_at_633_nm": 0.1, "colour_CIELAB": {"L*": 80, "a*": -1, "b*": 0, "C*": 1}, "sunlight_absorbed_by_an_opaque_piece_percent": 39, "daylight_through_a_10_nm_film_percent": 22, "width_of_hyperbolic_range_eV": 0.0, "absorption_of_a_small_sphere_in_water_um2_per_um3": {"400 to 700 nm": 16, "700 to 1350 nm": 5.0}, "mean_interband_ε2_from_800_to_2500_nm": 42}, "ground_state": {"method": "r²SCAN", "program": "dft", "energy_above_hull_meV_per_atom": 122, "magnetic_order": "none"}, "notes_on_the_results": {"notes": ["The free electrons' plasma energy is 3.70 eV (3.8 at 10° from a, 3.7 at 32° from c and 3.5 along b). With the transitions between bands, the lowest plasmon lies at 12.98 eV, where the mean ε₁ rises through zero and ε₂, with the free electrons' part, is 0.40.", "The mean ε₂ of the transitions between bands is already over 1 at 0.3 eV, the lowest energy that is looked at, so no onset is given. A clear window, in which it stays under 1 just above the plasmon, is looked for only where the plasmon lies under 5 eV.", "At 633 nm, by axis, ε is −8.3 + 24i nearly perpendicular to the ab plane, −0.21 + 22i along b and 2.2 + 16i at 9° from a. Depending on the polarisation, the reflectance runs from 48 to 64%, a contrast of 15 points by the unrounded values.", "The absorption of a small sphere of it in water has no strong, clear peak between 0.5 and 5 eV, but rises to 59 μm² per μm³ by 5 eV. The sphere's plasmon needs ε₁ near −3.5 and a small ε₂.", "From 1.30 eV to 2.25 eV, ε₁ is negative for one polarisation and positive for another, and that is the widest of several such stretches. But to count as hyperbolic it has to be larger in size than ε₂ in both, and no such range is 0.05 eV wide. Within that stretch it comes nearest at 1.96 eV, where ε is −8.3 + 24i nearly perpendicular to the ab plane and 2.2 + 16i at 9° from a."]}, "run_times": {"this_property": ["r²SCAN single point with independent-particle optics (7 atoms, 480 k-points, 240-point k-mesh for the optics, 117 bands, k·p interpolation between the k-points): 3.5 min on 4 vCPUs (Intel Xeon)."]}}